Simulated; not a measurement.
{"formula": "YbPd3B", "space_group": "Pm-3m", "property": "relaxed structure and formation energy", "method": {"name": "r²SCAN", "program": "our DFT code", "known_error": "On alloys and other crystals with few anions or none in our tests, it missed measured formation enthalpies by 0.05 eV per atom and volumes by 1.5% on average."}, "notes": ["A learned potential took the relaxation's first steps, and DFT finished it. No distortion of lower symmetry was looked for, except any that an order of spins or orbitals brings, so the crystal may be unstable against one.", "The values with spin–orbit coupling rest on a further run, with no atom moved and the spins started along c. All the others leave it out. In our tests on six compounds, our DFT code and VASP differed by 0.01 eV per atom on average in the coupling's effect on the formation energy.", "The hull is built from a list of measured and predicted phases of these elements, in the same method. Most of those were relaxed by a learned potential and then loosely by DFT, which in a few left the potential's cell as it was.", "In our tests the cohesive energies of 22 transition metals missed by 0.4 eV per atom on average, and a compound carries its elements' errors in proportion.", "The states at the Fermi level are averaged over about 0.1 eV.", "The formation energy is relative to fcc Yb, fcc Pd (ferromagnetic in r²SCAN, unlike the real metal; the moments lower that metal by about 10 meV per Pd atom) and α-rhombohedral B.", "Our list of phases has no other structure of this formula, so none was compared.", "r²SCAN binds trivalent Yb too weakly, by about 0.6 eV for each Yb atom beyond its usual error, and divalent YbCl₂ by 0.4, in our tests against measurement. It also puts Yb's filled 4f levels too high, which narrows the gap of a compound of divalent Yb or closes it.", "r²SCAN can give a metal moments that are too large, or that the real one lacks, and can choose the wrong order."], "caution": "Some of these results are doubtful; see the notes after them.", "values": {"formation_energy_eV_per_atom": -0.603, "energy_above_hull_meV_per_atom": 148, "cohesive_energy_eV_per_atom": 4.71, "band_gap_eV": 0.0, "states_at_fermi_level_per_eV_per_atom": 1.55, "unenhanced_sommerfeld_coefficient_mJ_per_K2_per_mol_of_atoms": 3.66, "density_g_per_cm3": 10.7, "volume_Å3_per_atom": 15.62, "magnetic_order": "antiferromagnetic", "kind_of_order_is_decided_in_this_method": true, "net_moment_μB_per_formula_unit": 0.0, "formation_energy_with_spin_orbit_eV_per_atom": -0.616, "band_gap_with_spin_orbit_eV": 0.0, "states_at_fermi_level_with_spin_orbit_per_eV_per_atom": 1.36, "dimensions_of_bonding": 3, "is_polar": false, "nearest_neighbours_Å": {"Pd–B": 2.14, "Yb–Pd": 3.02}, "neighbours": {"Yb": "12 Pd at 3.02 Å [cuboctahedron]", "Pd": "2 B at 2.14 Å (180° apart), 4 Yb at 3.02 Å and 8 Pd at 3.02 Å", "B": "6 Pd at 2.14 Å [BPd₆ octahedron]"}, "lowest_mixture_of_other_formulas": [{"formula": "Yb2Pd6B", "space_group": "Fm-3m", "share_of_atoms": 0.836, "formation_energy_eV_per_atom": -0.819, "structure_is_from": "OQMD"}, {"formula": "YbB6", "space_group": "Pm-3m", "share_of_atoms": 0.1, "formation_energy_eV_per_atom": -0.491, "structure_is_from": "the Materials Project"}, {"formula": "Pd2B", "space_group": "Pnnm", "share_of_atoms": 0.064, "formation_energy_eV_per_atom": -0.277, "structure_is_from": "the Materials Project"}], "energy_above_that_mixture_meV_per_atom": 148}, "measured": ["Measured: volume 13.66 Å³/atom (diffraction)."], "structure": {"cell": {"a": 4.275}, "sites": [["Yb", "1a", 0, 0, 0], ["Pd", "3c", 0, 0.5, 0.5], ["B", "1b", 0.5, 0.5, 0.5]], "relaxed_in": "r²SCAN", "before_relaxation": {"source": "a calculated one from the Materials Project", "space_group": "Pm-3m", "cell": {"a": 4.282}, "sites": [["Yb", "1a", 0, 0, 0], ["Pd", "3c", 0, 0.5, 0.5], ["B", "1b", 0.5, 0.5, 0.5]]}}, "notes_on_the_results": {"notes": ["In a separate calculation of its elastic constants at 0 K, a strain lowered the structure's energy, so it came out mechanically unstable. These values are for it undistorted.", "The relaxed crystal is itself among the listed phases, one from the Materials Project, and the Materials Project or the COD lists a sample in its space group.", "Spin–orbit coupling's change in the states at the Fermi level is so large that it may come from a sharp peak in the density of states, and is then unreliable."]}, "run_times": {"relaxation_and_ground_state": ["Our DFT code, r²SCAN single point, 10 runs: from 5 s (5 atoms, 9×9×9 k-mesh, light settings) to 5.4 min (10 atoms, 512 k-points, spin-polarised) on 4 vCPUs (AMD EPYC), summing to 18 min.", "Our DFT code, r²SCAN relaxation (5 atoms, 500 k-points, spin-polarised, 5 steps): 63 s on 4 vCPUs (AMD EPYC).", "Our DFT code, r²SCAN single point with band energies (10 atoms, 512 k-points, bands at 148 k-points, spin-polarised): 96 s on 16 vCPUs (AMD EPYC).", "Our DFT code, r²SCAN single point with density of states (10 atoms, 128 k-points, 1,024-point k-mesh for the density of states, spin-polarised): 24 s on 16 vCPUs (AMD EPYC).", "Our DFT code, r²SCAN+SOC single point with density of states (10 atoms, 128 k-points, 1,024-point k-mesh for the density of states): 4.1 min on 16 vCPUs (AMD EPYC).", "Together these used 2.9 vCPU-hours."]}}